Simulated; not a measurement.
{"formula": "Mn2B", "space_group": "Fddd", "property": "Raman spectrum", "method": {"name": "harmonic modes at Γ, from force constants by displacements in r²SCAN", "program": "The DFT code, with our own scripts for the modes and their symmetries", "known_error": "In our tests on 8 metals, half of 23 measured Raman lines were met within 2.1%, but three were 13 to 15% off."}, "notes": ["Only a few kinds of bond are examined in naming a mode's motion, so it may also stretch others.", "The lines' areas aren't calculated.", "Scattering by magnons is left out.", "The k-points can move a metal's low modes far: in our tests a denser mesh raised one by half in one metal, and made a large imaginary one real in another.", "The remaining notes are on the crystal's structure and ground state.", "r²SCAN can give a metal moments that are too large, or that the real one lacks, and can choose the wrong order."], "caution": "Some of these results are doubtful; see the notes after them.", "values": {"lines_allowed_by_symmetry": 18, "strongest_line_cm-1": null, "strongest_line_percent_of_area": null, "strongest_line_efficiency_1e-9_per_cm_per_sr": null, "total_efficiency_1e-9_per_cm_per_sr": null, "lines": [{"frequency_cm-1": 73, "symmetry": "B3g", "kinetic_energy_and_motion": "B 52%, Mn 48%"}, {"frequency_cm-1": 191, "symmetry": "B2g", "kinetic_energy_and_motion": "Mn 98%"}, {"frequency_cm-1": 196, "symmetry": "B3g", "kinetic_energy_and_motion": "Mn 92%"}, {"frequency_cm-1": 230, "symmetry": "B2g", "kinetic_energy_and_motion": "Mn 67%, B 33%"}, {"frequency_cm-1": 259, "symmetry": "B1g", "kinetic_energy_and_motion": "Mn 100%"}, {"frequency_cm-1": 269, "symmetry": "B3g", "kinetic_energy_and_motion": "Mn 99%"}, {"frequency_cm-1": 276, "symmetry": "B1g", "kinetic_energy_and_motion": "Mn 100%"}, {"frequency_cm-1": 301, "symmetry": "Ag", "kinetic_energy_and_motion": "Mn 99%"}, {"frequency_cm-1": 304, "symmetry": "B2g", "kinetic_energy_and_motion": "Mn 91%"}, {"frequency_cm-1": 305, "symmetry": "Ag", "kinetic_energy_and_motion": "Mn 97%"}, {"frequency_cm-1": 308, "symmetry": "B3g", "kinetic_energy_and_motion": "Mn 91%"}, {"frequency_cm-1": 333, "symmetry": "B1g", "kinetic_energy_and_motion": "Mn 99%"}, {"frequency_cm-1": 371, "symmetry": "B3g", "kinetic_energy_and_motion": "Mn 60%, B 40%; stretches Mn–B"}, {"frequency_cm-1": 374, "symmetry": "B2g", "kinetic_energy_and_motion": "B 65%, Mn 35%; stretches Mn–B"}, {"frequency_cm-1": 568, "symmetry": "B3g", "kinetic_energy_and_motion": "B 90%; stretches Mn–B"}, {"frequency_cm-1": 570, "symmetry": "B2g", "kinetic_energy_and_motion": "B 91%; stretches Mn–B"}, {"frequency_cm-1": 618, "symmetry": "B1g", "kinetic_energy_and_motion": "B 98%; stretches Mn–B"}, {"frequency_cm-1": 623, "symmetry": "Ag", "kinetic_energy_and_motion": "B 96%; stretches Mn–B"}], "optical_modes_by_where_symmetry_allows_them": {"Raman": "3Ag + 4B1g + 5B2g + 6B3g", "infrared": "3B1u + 4B2u + 5B3u", "neither Raman nor infrared": "3Au"}}, "structure": {"origin_choice": 2, "cell": {"a": 4.152, "b": 7.274, "c": 14.564}, "sites": [["Mn", "16f", 0.125, 0.2936, 0.125], ["Mn", "16g", 0.125, 0.125, 0.5436], ["B", "16g", 0.125, 0.125, 0.0003]], "relaxed_in": "r²SCAN", "starting_structure": "a calculated one from the Open Quantum Materials Database"}, "ground_state": {"method": "r²SCAN", "program": "dft", "energy_above_hull_meV_per_atom": 37, "magnetic_order": "antiferromagnetic"}, "notes_on_the_results": {"notes": ["In frozen waves, with the same functional and other k-points, the mode nearest to the one at 73 cm⁻¹ lies at 84, so that frequency is doubtful.", "In r²SCAN the crystal has no gap, so any laser would be in resonance.", "A separate calculation of its harmonic spectrum, by frozen waves, found no imaginary mode at its own wavevectors."]}, "run_times": {"this_property": ["r²SCAN finite-difference Γ-point phonons with their ground state (12 atoms, 768 k-points, spin-polarised): 32 min on 16 vCPUs (AMD EPYC)."]}}